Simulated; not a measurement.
{"formula": "SrRuVO6", "space_group": "P3", "property": "magnetic ground state among collinear orders", "method": {"name": "r²SCAN", "program": "dft", "known_error": "On insulators without a U in our tests, it told rightly whether a magnet has a net moment or is an antiferromagnet in 124 of 135, missed measured ordered moments by 0.4 μB on average, and gave an order to 9 of 22 that really have none. Its competing phases and elements may have used any of our builds. Put on one zero, their energies agreed within 0.13 meV per atom in nine of ten, but about one magnetic run in fifty ended in another state."}, "notes": ["The moments are spins alone, and a site's is that within a sphere whose radius is about 0.4 of its atom's shortest bond. That holds only a third to three quarters of a 4d or 5d ion's spin.", "A label such as O1 counts that element's sites, in the structure's order."], "caution": "Some of these results are doubtful; see the notes after them.", "values": {"magnetic_order": "antiferromagnetic", "kind_of_order_is_decided_in_this_method": true, "net_moment_μB_per_formula_unit": 0.0, "site_moments_μB": {"Ru": [1.44, -1.44], "O1": [0.03, -0.03], "O2": [0.19, -0.19]}, "list_of_orders": [{"order": "the ground state's order (spins opposed in 2/3 of the Ru–Ru pairs at 5.09 Å and half at 5.35 Å)", "energy_meV_per_magnetic_atom": -8.9}, {"order": "spins opposed in 2/3 of the Ru–Ru pairs at 5.09 Å and none at 5.35 Å", "energy_meV_per_magnetic_atom": -8.4}, {"order": "spins opposed in 2/3 of the Ru–Ru pairs at 5.09 Å and all at 5.35 Å", "energy_meV_per_magnetic_atom": -8.2}, {"order": "spins opposed in none of the Ru–Ru pairs at 5.09 Å and all at 5.35 Å", "energy_meV_per_magnetic_atom": -1.8}, {"order": "parallel spins", "energy_meV_per_magnetic_atom": 0}]}, "structure": {"cell": {"a": 5.094, "c": 5.345}, "sites": [["Sr", "1a", 0, 0, 0], ["Ru", "1b", "1/3", "2/3", 0.4649], ["V", "1c", "2/3", "1/3", 0.528], ["O", "3d", 0.3787, 0.3682, 0.6847], ["O", "3d", 0.3909, 0.0095, 0.2877]], "relaxed_in": "r²SCAN", "starting_structure": "a calculated one from the Alexandria database"}, "ground_state": {"method": "r²SCAN", "program": "dft", "energy_above_hull_meV_per_atom": 63}, "notes_on_the_results": {"notes": ["By their coarse meshes of k-points, the list's energies can be several meV off.", "Spins are opposed in 2/3 of the Ru–Ru pairs at 5.09 Å and in half at 5.35 Å.", "This is the lowest state found from eight collinear starts. The list's distances and energies, per Ru, are from rougher runs with fewer k-points, on the structure relaxed from parallel spins. With the two compared states relaxed and with the full k-points, this state lies 9.5 meV per Ru below parallel spins. The list leaves out the state without moments, which lies at +983.", "By our own fit to the orders' energies, the Ru–Ru pairs at 5.09 Å favour opposed spins, yet this order has 1/3 of them parallel. So a non-collinear order, which this search leaves out, may be lower.", "Without a U, the gap in r²SCAN of a compound with moments on an open d shell can be several times too narrow.", "The ground state leaves out spin–orbit coupling, which is strong on Ru, and can change or remove the moments, and with them the order and any gap."]}}